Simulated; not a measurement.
{"formula": "Y4AgTeSe2", "space_group": "P2/m", "property": "Bader charges", "method": {"name": "r²SCAN+rVV10, with Bader's analysis of the density", "program": "our DFT code", "known_error": "In our tests on over 100 crystals, our DFT code's and VASP's mean charges of an element differed by 0.01 e in the median, and by about 0.3 e at most, in perchlorates, where our DFT code's match a calculation with all the electrons."}, "notes": ["Sites are numbered by element in the order of the structure's list, and are given only where an element's atoms differ by 0.05 e or more.", "A Bader charge is not an oxidation state: in a salt it's usually smaller, and in an alloy it also counts how the atoms share the space.", "Our own script averages the atoms' charges, and gives any maximum of the density on a bond between two like atoms of a non-metal or metalloid to those atoms.", "Electrons between the atoms, as in an electride, count as an atom's unless the density has a maximum there.", "The values leave out spin–orbit coupling."], "values": {"mean_charges_e": {"Ag": -1.86, "Y": 1.67, "Te": -1.57, "Se": -1.63}, "charges_of_unlike_sites_e": {"Se1": -1.68, "Se2": -1.57}, "mean_basin_volumes_Å3": {"Ag": 35.1, "Y": 16.6, "Te": 38.9, "Se": 32.0}}, "structure": {"cell": {"a": 7.18, "b": 4.058, "c": 7.38, "beta": 108.03}, "sites": [["Ag", "1a", 0, 0, 0], ["Y", "2m", 0.2341, 0, 0.7328], ["Y", "2n", 0.2436, 0.5, 0.2576], ["Te", "1e", 0.5, 0.5, 0], ["Se", "1f", 0, 0.5, 0.5], ["Se", "1g", 0.5, 0, 0.5]], "relaxed_in": "r²SCAN+rVV10", "starting_structure": "a calculated one from the Alexandria database"}, "ground_state": {"method": "r²SCAN+rVV10", "program": "our DFT code", "energy_above_hull_meV_per_atom": 66, "magnetic_order": "none"}, "run_times": {"this_property": ["Our DFT code, r²SCAN+rVV10 single point with Bader charges (8 atoms, 420 k-points): 20 s on 16 vCPUs (AMD EPYC)."]}}